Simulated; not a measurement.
{"material": "R-3c GaF₃(10-14) on Fm-3m YN(100)", "family": "junctions of semiconductors and insulators", "design": {"substrate": "YN", "film": "GaF3", "fit": 1}, "method": "One abrupt interface between two stoichiometric slabs in vacuum, at 0 K, with the film strained to the substrate. Indices are on the axes of each space group's standard setting. Each crystal was relaxed beforehand in r²SCAN+rVV10 in VASP. The learned potential PET-MAD ranked its faces and endings, and with D3 chose the arrangement, and but for magnetic metals and some other magnets set the film's thinning and inner displacements and each slab's far face, which DFT holds as they are. r²SCAN+rVV10 in our DFT code (PAW, 480 eV, dipole correction) relaxed up to 6 Å on each side of the interface, and the same atoms of each slab alone, for up to three pairs of endings. The values are those of the pair with the highest work of separation less the cost of its two cuts, which is the potential's less what the bare slabs gain in DFT. Band edges are those of the unstrained bulk crystals in HSE06, plus any spin–orbit shift from r²SCAN in VASP, lined up by the atoms' potentials in each slab's middle, and followed to the interface along any field there.", "check_against_measurements": {"summary": "The valence offsets were compared with published measurements on 103 pairs, whatever face was measured, and the conduction offsets on 40, many of them derived from measured gaps. They were 0.91 and 0.93 eV off (root mean square). Half of the valence offsets were within 0.38 eV, but 19 missed by over 1 eV, and the worst by 3.9 eV. Sorted afterwards, those with a face that is said to be made neutral by a partly filled plane, or with a warning of a field, did no better than predicting no change, and those with a gap of over 6 eV were about 1.2 eV off. The work and the dipole are unchecked. About a fifth of the library was added after this comparison: most of its magnets, ordered alloys and semimetals, every crystal of over 24 atoms, and those with Pr, Nd or a noble gas.", "properties": {"valence offset": {"bar": "missed, with a mean error in a change of 0.92 eV, against a bar of 0.35 and 1.76 for predicting no change", "least_change_taken_as_resolved": "0.95 eV"}, "conduction offset": {"bar": "missed, with a mean error in a change of 0.70 eV, against a bar of 0.35 and 1.42 for predicting no change", "least_change_taken_as_resolved": "0.95 eV"}}}, "known_limit": "Our DFT code often warns that a k-mesh, which is shifted off Γ, lacks the crystal's symmetry. For 107 bulk crystals with that warning, the HSE06 gaps were within 0.1 eV of VASP's. Its effect on the slabs is untested.", "warnings": ["Nothing tests how far the two crystals would react in time, or whether this interface could be grown. Other faces, endings or oxygen contents can give very different values."], "caution": "Some of these results are doubtful; see the notes after them.", "substrate": {"formula": "YN", "space_group": "Fm-3m", "lattice_lengths_A": [4.887, 4.887, 4.887], "face": "(100)", "cells_in_the_ending": 1, "outer_planes_before_relaxing": "YN, YN at 2.4 Å", "on_the_relaxed_bare_face": "each element's outermost atom lies at a depth of 0.0 Å for Y and 0.0 Å for N", "hse06_gap_eV": 1.06, "r2scan_rvv10_gap_without_spin_orbit_coupling_eV": 0.55, "spin_orbit_coupling_included": true, "bare_ionisation_energy_eV": 4.0, "bare_electron_affinity_eV": 2.93}, "film": {"formula": "GaF3", "space_group": "R-3c", "lattice_lengths_A": [4.829, 4.829, 13.186], "face": "(10-14)", "cells_in_the_ending": 1, "outer_planes_before_relaxing": "F₂, Ga₂F₂ at 0.9 Å, F₂ at 1.9 Å, F₂ at 2.6 Å", "on_the_relaxed_bare_face": "each element's outermost atom lies at a depth of 0.0 Å for F and 1.6 Å for Ga", "note": "The lattice lengths are the unstrained crystal's, and the bare levels the strained film's.", "hse06_gap_eV": 7.76, "r2scan_rvv10_gap_without_spin_orbit_coupling_eV": 6.19, "spin_orbit_coupling_included": true, "bare_ionisation_energy_eV": 13.64, "bare_electron_affinity_eV": 5.88}, "fit": "2 cells of GaF₃(10-14) on 6 of YN(100), with [1-210] along [001], in 71.6 Å² and 232 atoms; the film is strained by +3.2% and +1.2% in the plane and −0.5% along its normal", "values": {"valence_offset_eV": -6.55, "conduction_offset_eV": 0.15, "work_of_separation_J_per_m2": 1.01, "shortest_distance_across_A": 1.85, "interface_dipole_eV": 3.1, "alignment": "between types I and II, as the two conduction edges are nearly level"}, "standard_errors": {}, "definitions": {"valence_offset_eV": "The film's valence edge less the substrate's.", "conduction_offset_eV": "The film's conduction edge less the substrate's.", "work_of_separation_J_per_m2": "The energy to part the interface into two relaxed slabs, with the film still strained.", "shortest_distance_across_A": "The shortest distance between an atom of the substrate and one of the film.", "interface_dipole_eV": "How far joining raises the film's levels against the substrate's, from where a common vacuum level puts them."}, "search": ["the learned potential PET-MAD, with D3's dispersion, relaxed 32 placings, and has a work of separation of 1.40 J/m² for this one", "YN ends, before relaxing and in one cell of its face, in YN, YN at 2.4 Å", "GaF₃ ends, before relaxing and in one cell of its face, in F₂, Ga₂F₂ at 0.9 Å, F₂ at 1.9 Å, F₂ at 2.6 Å"], "other_endings": [], "bonding": "shortest distance across 1.85 Å (Ga–N, the film's atom first); contacts within 1.17 times their covalent radii and 0.7 Å of both atoms' shortest: Ga–N 1.4 per nm² at 1.85 Å, F–Y 8.4 per nm² at 2.30–2.45 Å", "structure": {"cell_A": [[3.455, 3.455, 0.0], [-10.366, 10.366, 0.0], [0.0, 0.0, 56.0]], "symbols": "Y N Y N Y N Y N Y N Y N Y N Y N Y N Y N Y N Y N Y N Y N Y N Y N Y N Y N Y N Y N Y N Y N Y N Y N Y N Y N Y N Y N Y N Y N Y N Y N Y N Y N Y N Y N Y N Y N Y N Y N Y N Y N Y N Y N Y N Y N Y N Y N Y N Y N Y N Y N Y N Y N Y N Y N Y N Y N Y N Y N F F Ga Ga F F F F F F Ga Ga F F F F F F Ga Ga F F F F F F Ga Ga F F F F F F Ga Ga F F F F F F Ga Ga F F F F F F Ga Ga F F F F F F Ga Ga F F F F F F Ga Ga F F F F F F Ga Ga F F F F F F Ga Ga F F F F F F Ga Ga F F F F F F Ga Ga F F F F F F Ga Ga F F F F", "substrate_atoms": 120, "positions_from_the_learned_potential_A": [[-5.18, 8.64, 6.84], [-3.46, 10.36, 6.88], [-6.91, 6.91, 9.22], [-5.19, 8.64, 9.2], [-5.18, 8.64, 11.67], [-3.46, 6.91, 11.67], [-3.46, 10.37, 14.12], [-5.18, 8.64, 14.12], [-5.18, 8.64, 16.56], [-6.91, 10.37, 16.56], [-3.46, 10.37, 19.0], [-5.18, 8.64, 19.0], [-5.18, 8.64, 21.45], [-3.46, 6.91, 21.45], [-3.46, 10.37, 23.89], [-5.18, 8.64, 23.89], [-5.17, 8.63, 26.35], [-6.93, 10.4, 26.35], [-6.89, 6.89, 28.84], [-5.19, 8.62, 28.65], [-5.18, 12.09, 6.84], [-6.92, 10.36, 6.88], [-6.91, 10.37, 9.22], [-5.19, 12.09, 9.2], [-5.18, 12.09, 11.67], [-3.46, 10.37, 11.67], [-6.91, 10.37, 14.12], [-5.18, 12.09, 14.12], [-5.18, 12.09, 16.56], [-6.91, 13.82, 16.56], [-6.91, 10.37, 19.0], [-5.18, 12.09, 19.0], [-5.18, 12.09, 21.45], [-3.46, 10.37, 21.45], [-6.91, 10.37, 23.89], [-5.18, 12.09, 23.89], [-8.62, 8.63, 26.38], [0.0, 0.01, 26.37], [-6.82, 10.28, 28.86], [-8.67, 8.71, 28.63], [-1.73, 5.18, 6.84], [-0.0, 6.91, 6.88], [-3.45, 3.46, 9.22], [-1.73, 5.18, 9.2], [-1.73, 5.18, 11.67], [-0.0, 3.46, 11.67], [-0.0, 6.91, 14.12], [-1.73, 5.18, 14.12], [-1.73, 5.18, 16.56], [-3.46, 6.91, 16.56], [-0.0, 6.91, 19.0], [-1.73, 5.18, 19.0], [-1.73, 5.18, 21.45], [-0.0, 3.46, 21.45], [-0.0, 6.91, 23.89], [-1.73, 5.18, 23.89], [-1.75, 5.2, 26.35], [-3.46, 6.9, 26.32], [0.0, 6.9, 28.86], [-1.74, 5.15, 28.66], [-1.73, 8.64, 6.84], [-3.46, 6.91, 6.88], [-3.45, 6.91, 9.22], [-1.73, 8.64, 9.2], [-1.73, 8.64, 11.67], [-0.0, 6.91, 11.67], [-3.46, 6.91, 14.12], [-1.73, 8.64, 14.12], [-1.73, 8.64, 16.56], [-3.46, 10.37, 16.56], [-3.46, 6.91, 19.0], [-1.73, 8.64, 19.0], [-1.73, 8.64, 21.45], [-3.46, 3.46, 21.45], [-3.46, 6.91, 23.89], [-1.73, 8.64, 23.89], [-1.73, 8.63, 26.36], [-3.46, 10.36, 26.33], [-3.46, 6.9, 28.78], [-1.76, 8.6, 28.68], [-8.64, 12.09, 6.84], [3.45, 3.45, 6.88], [-10.36, 10.37, 9.22], [1.72, 1.73, 9.2], [1.73, 1.73, 11.67], [-6.91, 10.37, 11.67], [3.46, 3.46, 14.12], [-8.64, 12.09, 14.12], [1.73, 1.73, 16.56], [-0.0, 3.46, 16.56], [0.0, 0.0, 19.0], [1.73, 1.73, 19.0], [1.73, 1.73, 21.45], [-6.91, 10.37, 21.45], [0.0, 0.0, 23.89], [1.73, 1.73, 23.89], [-8.62, 12.08, 26.33], [0.03, 3.43, 26.34], [0.01, 0.01, 28.8], [-8.58, 12.12, 29.01], [1.73, 5.18, 6.84], [-0.0, 3.45, 6.88], [0.0, 3.46, 9.22], [1.72, 5.18, 9.2], [1.73, 5.18, 11.67], [3.46, 3.46, 11.67], [-0.0, 3.46, 14.12], [-1.73, 1.73, 14.12], [1.73, 5.18, 16.56], [-0.0, 6.91, 16.56], [-0.0, 3.46, 19.0], [1.73, 5.18, 19.0], [-1.73, 1.73, 21.45], [3.46, 3.46, 21.45], [-0.0, 3.46, 23.89], [1.73, 5.18, 23.89], [-1.74, 1.74, 26.34], [-0.02, 6.91, 26.31], [-0.09, 3.53, 28.72], [-1.73, 1.77, 28.59], [-6.08, 11.74, 49.16], [0.52, 2.73, 49.13], [0.92, 3.51, 47.64], [-6.81, 11.34, 47.65], [2.62, 2.64, 47.51], [-5.92, 9.65, 47.53], [-8.27, 10.53, 46.82], [1.73, 4.99, 46.82], [0.51, 2.64, 46.04], [-5.93, 11.75, 46.04], [-8.7, 9.76, 45.12], [-0.96, 1.95, 45.12], [-7.02, 8.83, 45.1], [-0.03, 0.28, 45.09], [1.04, 4.68, 44.2], [-7.96, 11.22, 44.21], [-5.68, 12.36, 43.49], [-0.12, 2.4, 43.48], [0.61, 3.87, 42.55], [-7.16, 11.65, 42.56], [2.31, 2.98, 42.56], [-6.28, 9.95, 42.54], [-8.65, 10.92, 41.63], [1.33, 5.34, 41.62], [0.18, 3.05, 40.91], [-6.37, 12.1, 40.91], [-9.09, 10.11, 39.98], [-1.31, 2.34, 39.98], [-7.39, 9.22, 39.98], [-0.43, 0.64, 39.97], [0.66, 5.07, 39.05], [-8.37, 11.58, 39.04], [-6.06, 12.75, 38.34], [-0.51, 2.79, 38.33], [0.22, 4.26, 37.4], [-7.55, 12.04, 37.4], [1.92, 3.37, 37.41], [-6.67, 10.34, 37.39], [-9.02, 11.37, 36.38], [-4.26, 10.88, 36.38], [-0.17, 3.48, 35.71], [-6.79, 12.44, 35.65], [-9.45, 10.44, 34.85], [-1.63, 2.73, 34.86], [-7.72, 9.57, 34.87], [-0.78, 1.05, 34.8], [-4.88, 10.78, 33.73], [-9.18, 10.86, 33.18], [-7.59, 12.51, 32.1], [-0.85, 3.24, 33.16], [-0.29, 4.79, 32.25], [1.58, 1.75, 30.89], [0.49, 3.58, 31.07], [-6.65, 10.05, 31.2], [-0.01, 0.89, 30.96], [-4.16, 10.74, 30.99], [-0.89, 6.55, 49.16], [-4.67, 7.91, 49.13], [-4.27, 8.7, 47.64], [-1.62, 6.16, 47.65], [-2.56, 7.82, 47.51], [-0.73, 4.46, 47.53], [-3.09, 5.35, 46.82], [-3.46, 10.17, 46.82], [-4.68, 7.83, 46.04], [-0.75, 6.57, 46.04], [-3.52, 4.58, 45.12], [-6.14, 7.13, 45.12], [-1.84, 3.65, 45.1], [-5.21, 5.46, 45.09], [-4.15, 9.86, 44.2], [-2.78, 6.04, 44.21], [-0.49, 7.17, 43.49], [-5.31, 7.59, 43.48], [-4.58, 9.05, 42.55], [-1.98, 6.46, 42.56], [-2.87, 8.16, 42.56], [-1.1, 4.77, 42.54], [-3.47, 5.74, 41.63], [-3.86, 10.52, 41.62], [-5.01, 8.23, 40.91], [-1.18, 6.92, 40.91], [-3.91, 4.93, 39.98], [-6.49, 7.52, 39.98], [-2.2, 4.04, 39.98], [-5.61, 5.82, 39.97], [-4.52, 10.25, 39.05], [-3.19, 6.4, 39.04], [-0.88, 7.56, 38.34], [-5.7, 7.97, 38.33], [-4.97, 9.44, 37.4], [-2.37, 6.85, 37.4], [-3.26, 8.55, 37.41], [-1.49, 5.15, 37.39], [-3.88, 6.1, 36.49], [0.93, 5.74, 36.42], [-5.35, 8.59, 35.73], [-1.62, 7.21, 35.69], [-4.33, 5.25, 34.92], [-6.83, 7.91, 34.82], [-2.63, 4.39, 34.8], [-6.02, 6.16, 34.75], [0.41, 5.44, 33.79], [-3.68, 6.77, 34.0], [-1.22, 7.88, 33.14], [-5.96, 8.37, 33.14], [-5.15, 9.8, 32.2], [-2.78, 7.15, 32.48], [-3.51, 8.85, 32.34], [-2.03, 5.42, 32.33], [-3.76, 6.69, 31.05], [0.13, 6.2, 31.16]], "relaxed_positions_A": [[-5.18, 8.64, 6.84], [-3.46, 10.36, 6.88], [-6.91, 6.91, 9.22], [-5.19, 8.64, 9.2], [-5.18, 8.64, 11.67], [-3.46, 6.91, 11.67], [-3.46, 10.37, 14.12], [-5.18, 8.64, 14.12], [-5.18, 8.64, 16.56], [-6.91, 10.37, 16.56], [-3.46, 10.37, 19.0], [-5.18, 8.64, 19.0], [-5.18, 8.64, 21.45], [-3.46, 6.91, 21.45], [-3.46, 10.37, 23.89], [-5.18, 8.64, 23.89], [-5.18, 8.64, 26.35], [-6.94, 10.4, 26.37], [-6.89, 6.9, 28.81], [-5.19, 8.66, 28.7], [-5.18, 12.09, 6.84], [-6.92, 10.36, 6.88], [-6.91, 10.37, 9.22], [-5.19, 12.09, 9.2], [-5.18, 12.09, 11.67], [-3.46, 10.37, 11.67], [-6.91, 10.37, 14.12], [-5.18, 12.09, 14.12], [-5.18, 12.09, 16.56], [-6.91, 13.82, 16.56], [-6.91, 10.37, 19.0], [-5.18, 12.09, 19.0], [-5.18, 12.09, 21.45], [-3.46, 10.37, 21.45], [-6.91, 10.37, 23.89], [-5.18, 12.09, 23.89], [-8.64, 8.64, 26.37], [-0.01, -0.0, 26.37], [-6.85, 10.29, 28.84], [-8.69, 8.73, 28.63], [-1.73, 5.18, 6.84], [-0.0, 6.91, 6.88], [-3.45, 3.46, 9.22], [-1.73, 5.18, 9.2], [-1.73, 5.18, 11.67], [0.0, 3.46, 11.67], [0.0, 6.91, 14.12], [-1.73, 5.18, 14.12], [-1.73, 5.18, 16.56], [-3.46, 6.91, 16.56], [0.0, 6.91, 19.0], [-1.73, 5.18, 19.0], [-1.73, 5.18, 21.45], [0.0, 3.46, 21.45], [0.0, 6.91, 23.89], [-1.73, 5.18, 23.89], [-1.74, 5.2, 26.33], [-3.46, 6.9, 26.34], [0.01, 6.9, 28.79], [-1.7, 5.15, 28.69], [-1.73, 8.64, 6.84], [-3.46, 6.91, 6.88], [-3.45, 6.91, 9.22], [-1.73, 8.64, 9.2], [-1.73, 8.64, 11.67], [0.0, 6.91, 11.67], [-3.46, 6.91, 14.12], [-1.73, 8.64, 14.12], [-1.73, 8.64, 16.56], [-3.46, 10.37, 16.56], [-3.46, 6.91, 19.0], [-1.73, 8.64, 19.0], [-1.73, 8.64, 21.45], [-3.46, 3.46, 21.45], [-3.46, 6.91, 23.89], [-1.73, 8.64, 23.89], [-1.73, 8.63, 26.34], [-3.45, 10.36, 26.35], [-3.46, 6.9, 28.75], [-1.77, 8.58, 28.69], [-8.64, 12.09, 6.84], [3.45, 3.45, 6.88], [-10.36, 10.37, 9.22], [1.72, 1.73, 9.2], [1.73, 1.73, 11.67], [-6.91, 10.37, 11.67], [3.46, 3.46, 14.12], [-8.64, 12.09, 14.12], [1.73, 1.73, 16.56], [0.0, 3.46, 16.56], [0.0, 0.0, 19.0], [1.73, 1.73, 19.0], [1.73, 1.73, 21.45], [-6.91, 10.37, 21.45], [0.0, 0.0, 23.89], [1.73, 1.73, 23.89], [-8.63, 12.08, 26.25], [0.04, 3.42, 26.36], [-0.01, -0.02, 28.84], [-8.57, 12.08, 29.27], [1.73, 5.18, 6.84], [-0.0, 3.45, 6.88], [0.0, 3.46, 9.22], [1.72, 5.18, 9.2], [1.73, 5.18, 11.67], [3.46, 3.46, 11.67], [0.0, 3.46, 14.12], [-1.73, 1.73, 14.12], [1.73, 5.18, 16.56], [0.0, 6.91, 16.56], [0.0, 3.46, 19.0], [1.73, 5.18, 19.0], [-1.73, 1.73, 21.45], [3.46, 3.46, 21.45], [0.0, 3.46, 23.89], [1.73, 5.18, 23.89], [-1.73, 1.72, 26.34], [-0.01, 6.91, 26.33], [-0.08, 3.51, 28.72], [-1.7, 1.75, 28.6], [-5.97, 11.81, 48.87], [0.63, 2.81, 48.84], [1.03, 3.59, 47.35], [-6.7, 11.42, 47.36], [2.73, 2.72, 47.22], [-5.81, 9.72, 47.24], [-8.16, 10.61, 46.53], [1.84, 5.06, 46.53], [0.62, 2.72, 45.75], [-5.82, 11.83, 45.75], [-8.59, 9.84, 44.83], [-0.85, 2.03, 44.83], [-6.91, 8.91, 44.81], [0.09, 0.36, 44.8], [1.15, 4.76, 43.91], [-7.85, 11.3, 43.92], [-5.57, 12.44, 43.2], [-0.01, 2.48, 43.19], [0.72, 3.95, 42.26], [-7.05, 11.73, 42.27], [2.42, 3.06, 42.27], [-6.17, 10.03, 42.25], [-8.54, 11.0, 41.34], [1.44, 5.42, 41.33], [0.29, 3.13, 40.62], [-6.25, 12.18, 40.62], [-8.98, 10.19, 39.69], [-1.2, 2.42, 39.69], [-7.27, 9.3, 39.69], [-0.32, 0.72, 39.68], [0.77, 5.15, 38.76], [-8.26, 11.66, 38.75], [-5.95, 12.82, 38.05], [-0.4, 2.87, 38.04], [0.33, 4.34, 37.11], [-7.44, 12.11, 37.12], [2.03, 3.45, 37.12], [-6.56, 10.42, 37.1], [-8.8, 11.49, 35.91], [-4.11, 10.99, 36.18], [-0.09, 3.53, 35.48], [-6.53, 12.65, 35.55], [-9.28, 10.5, 34.34], [-1.54, 2.77, 34.58], [-7.5, 9.72, 34.51], [-0.59, 1.15, 34.41], [-4.76, 10.72, 33.66], [-9.61, 9.46, 32.95], [-8.7, 11.92, 32.92], [-0.9, 3.34, 32.93], [-0.23, 4.89, 32.05], [1.46, 1.6, 31.09], [0.6, 3.58, 31.07], [-6.73, 10.34, 31.27], [-0.13, 0.67, 31.08], [-4.17, 10.96, 30.94], [-0.78, 6.63, 48.87], [-4.55, 7.99, 48.84], [-4.16, 8.77, 47.35], [-1.51, 6.24, 47.36], [-2.45, 7.9, 47.22], [-0.62, 4.54, 47.24], [-2.98, 5.43, 46.53], [-3.35, 10.25, 46.53], [-4.56, 7.91, 45.75], [-0.64, 6.64, 45.75], [-3.4, 4.66, 44.83], [-6.03, 7.21, 44.83], [-1.73, 3.72, 44.81], [-5.1, 5.54, 44.8], [-4.04, 9.94, 43.91], [-2.67, 6.12, 43.92], [-0.38, 7.25, 43.2], [-5.2, 7.66, 43.19], [-4.47, 9.13, 42.26], [-1.87, 6.54, 42.27], [-2.76, 8.24, 42.27], [-0.99, 4.85, 42.25], [-3.36, 5.82, 41.34], [-3.74, 10.6, 41.33], [-4.9, 8.31, 40.62], [-1.07, 6.99, 40.62], [-3.8, 5.01, 39.69], [-6.38, 7.6, 39.69], [-2.09, 4.12, 39.69], [-5.5, 5.9, 39.68], [-4.41, 10.33, 38.76], [-3.08, 6.48, 38.75], [-0.77, 7.64, 38.05], [-5.58, 8.05, 38.04], [-4.85, 9.52, 37.11], [-2.26, 6.93, 37.12], [-3.15, 8.63, 37.12], [-1.37, 5.23, 37.1], [-3.77, 6.17, 36.27], [1.08, 5.79, 36.19], [-5.24, 8.66, 35.49], [-1.47, 7.32, 35.47], [-4.2, 5.37, 34.64], [-6.73, 8.0, 34.55], [-2.53, 4.45, 34.62], [-5.88, 6.26, 34.58], [0.46, 5.43, 33.66], [-3.51, 6.9, 33.82], [-1.14, 8.02, 32.94], [-5.84, 8.39, 32.9], [-5.14, 9.92, 32.04], [-2.7, 7.31, 32.22], [-3.43, 8.99, 32.11], [-1.94, 5.58, 32.18], [-3.87, 6.71, 31.01], [0.28, 6.34, 31.1]], "largest_force_eV_per_A": 0.05}, "notes_on_the_results": {"warnings": ["The joined cell has rearranged, moving an atom of F in GaF₃ by 2.8 Å, and another search could end elsewhere.", "The crystals have begun to react or mix, and the values include that. These atoms have lost at least half of their shortest bonds to their own crystal, and are bonded to the other: 1 F of GaF₃ (from Ga to Y).", "The calculated cell of GaF₃ differs in shape from its measured one by over 5%, so the fit and the strains may not be the real crystal's."]}, "run_times": ["structure search with the learned potential PET-MAD and D3 (232 atoms): 784 s on 16 vCPUs (AMD EPYC).", "r²SCAN+rVV10 potentials and edges of a bulk crystal in our DFT code, 2 runs (2 to 8 atoms): 4 to 7 s each on 16 vCPUs (AMD EPYC).", "HSE06 band edges of a bulk crystal in our DFT code, 2 runs (2 to 8 atoms): 5 to 15 s each on 16 vCPUs (AMD EPYC, Intel Xeon).", "r²SCAN+rVV10 relaxation of a slab in our DFT code, 3 runs (112 to 232 atoms): 126 to 3,131 s each on 16 vCPUs (Intel Xeon).", "r²SCAN+rVV10 single point of a slab in our DFT code, 3 runs (112 to 232 atoms): 65 to 319 s each on 16 vCPUs (Intel Xeon)."]}